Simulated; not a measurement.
{"formula": "Ba2DyTaO6", "space_group": "Fm-3m", "property": "effective masses", "method": {"name": "r²SCAN without spin–orbit coupling or phonons, as the bare bands' conductivity masses, averaged over each edge's carriers at 300 K", "program": "Our DFT code and BoltzTraP2 26.3.1", "known_error": "We have no test with 4f electrons in the core, and in our tests against HSE06 with spin–orbit coupling, r²SCAN's mean masses were 8% off for the electrons of 12 semiconductors and 13% off for the holes of nine, which were mostly too light."}, "notes": ["The distance to the next band is the least at one k-point, among the states within 0.1 eV of the edge.", "Spin–orbit coupling on its heavy atoms can change the masses markedly.", "Real 4f levels, which are left out, can lie within the gap, and then take the place of a band edge.", "The remaining notes are on the crystal's structure and ground state.", "Dy is calculated as trivalent, with its 4f electrons held in the core, so their moment and levels are left out. Its PAW file is pslibrary's, regenerated with an added f projector that was set by agreement with VASP.", "The gap in r²SCAN is usually too narrow, but the 4f levels that are left out, above all Pr's and Tb's, can really lie inside a wide gap, and make the real one narrower still.", "With spin–orbit coupling a gap in r²SCAN is usually too narrow, so it needn't be nearer the real one than the gap without.", "The ground state's values with spin–orbit coupling are our DFT code's without it, plus the changes that VASP finds in r²SCAN, since our DFT code can't add it with our PAW files that hold 4f electrons in the core."], "caution": "The crystal's structure or ground state is in some doubt; see the notes after the results.", "structure": {"cell": {"a": 8.46}, "sites": [["Ba", "8c", 0.25, 0.25, 0.25], ["Dy", "4a", 0, 0, 0], ["Ta", "4b", 0.5, 0.5, 0.5], ["O", "24e", 0.2643, 0, 0]], "relaxed_in": "r²SCAN", "starting_structure": "a calculated one from the Materials Project"}, "values": {"electron_mass_mₑ": 0.65, "electron_density_of_states_mass_mₑ": 2.4, "effective_density_of_conduction_states_at_300_K_per_cm3": 9.3e+19, "conduction_bottom_at": "Γ", "distance_to_the_next_conduction_band_eV": 0.0, "hole_mass_mₑ": 2.3, "hole_density_of_states_mass_mₑ": 7.3, "effective_density_of_valence_states_at_300_K_per_cm3": 5e+20, "valence_top_at": "Γ", "distance_to_the_next_valence_band_eV": 0.0}, "ground_state": {"method": "r²SCAN", "program": "our DFT code", "energy_above_hull_meV_per_atom": 0, "magnetic_order_without_4f_moments": "none"}, "notes_on_the_results": {"notes": ["Three bands meet at the conduction bottom, to within 5 meV.", "Three bands meet at the valence top, to within 5 meV.", "The remaining notes are on the crystal's structure and ground state.", "The ground state's band edges weren't searched for again with spin–orbit coupling, so its gap with that may be too wide."]}, "run_times": {"this_property": ["Our DFT code, r²SCAN single point with band energies, 4 runs (10 atoms, 4×4×4 k-mesh): from 6 s (bands at 20 k-points) to 27 s (bands at 104 k-points) on 4 vCPUs (Intel Xeon), summing to 61 s.", "Our DFT code, r²SCAN single point with band energies, 3 runs (10 atoms, 4×4×4 k-mesh): from 9 s (bands at 201 k-points) to 14 s (bands at 320 k-points) on 16 vCPUs (Intel Xeon), summing to 32 s.", "BoltzTraP2, band interpolation and Boltzmann transport (10 atoms, 9 bands, 411 irreducible k-points): 12 s on 4 vCPUs (AMD EPYC).", "Together these used 13 vCPU-minutes."]}}